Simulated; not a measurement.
{"formula": "Ba6As2PO", "space_group": "P2_1/c", "property": "electric field gradients and quadrupole couplings", "method": {"name": "r²SCAN+rVV10", "program": "dft", "known_error": "In our tests on 74 crystals, none a known magnet or with a U, 83 quadrupole couplings lay typically 10% from the measured ones, but small ones can be far off, and in four salts with nearly degenerate d orbitals Fe's Mössbauer splittings were mostly 1.6 to 3 times too large."}, "notes": ["The gradients are for atoms at rest. Vzz is the tensor's principal value of largest size. A coupling is the size of eQVzz/h, for the isotope's tabulated quadrupole moment Q (Stone, IAEA, INDC(NDS)-0833, 2021). A site's number counts its element's sites in the structure's order.", "At Ba1, Ba2, Ba3, P and O, a coarser mesh of k-points may change the gradient by up to a quarter, or by 0.04 × 10²¹ V/m² where it is small.", "The gradients are those of the magnetic state, whose order, uneven filling of the orbitals or slight distortion can give a site a gradient or an asymmetry that the structure's symmetry forbids. Where it makes a site's atoms differ, the largest is given. An NQR line leaves out the hyperfine field of that order, which would split it."], "caution": "The crystal's structure or ground state is in some doubt; see the notes after the results.", "values": {"sites": {"Ba1": {"Vzz_1e21_V_per_m2": 13.7, "asymmetry": 0.53, "isotope": "137Ba", "quadrupole_coupling_size_MHz": 78.3, "highest_NQR_line_MHz": 40.9}, "Ba2": {"Vzz_1e21_V_per_m2": -16.7, "asymmetry": 0.25, "isotope": "137Ba", "quadrupole_coupling_size_MHz": 95.0, "highest_NQR_line_MHz": 48.0}, "Ba3": {"Vzz_1e21_V_per_m2": -11.5, "asymmetry": 0.35, "isotope": "137Ba", "quadrupole_coupling_size_MHz": 65.7, "highest_NQR_line_MHz": 33.5}, "As": {"Vzz_1e21_V_per_m2": -3.14, "asymmetry": 0.77, "Vzz_axis": "at 21° to its shortest bond (to Ba)", "isotope": "75As", "quadrupole_coupling_size_MHz": 23.6, "highest_NQR_line_MHz": 12.9}, "P": {"Vzz_1e21_V_per_m2": 2.05, "asymmetry": 0.49}, "O": {"Vzz_1e21_V_per_m2": 1.56, "asymmetry": 0.69, "isotope": "17O", "quadrupole_coupling_size_MHz": 0.968, "highest_NQR_line_MHz": 0.27}}}, "structure": {"cell": {"a": 7.452, "b": 8.465, "c": 13.129, "beta": 124.27}, "sites": [["Ba", "4e", 0.1415, 0.0467, 0.268], ["Ba", "4e", 0.2548, 0.6786, 0.0578], ["Ba", "4e", 0.399, 0.1986, 0.0659], ["As", "4e", 0.2918, 0.0949, 0.7481], ["P", "2a", 0, 0, 0], ["O", "2d", 0.5, 0, 0.5]], "relaxed_in": "r²SCAN+rVV10", "starting_structure": "a calculated one from the Alexandria database"}, "ground_state": {"method": "r²SCAN+rVV10", "program": "dft", "energy_above_hull_meV_per_atom": 91, "magnetic_order": "ferromagnetic", "kind_of_order_is_decided_in_this_method": false}, "notes_on_the_results": {"notes": ["By Löwdin's projections, As's p orbital along the axis of Vzz holds 1.33 electrons, and the two across it 1.33 each on average. These counts move charge from anions to cations, so they compare only between sites with like neighbours, and to about 0.03 electron. In our tests an imbalance of under 0.2 electron followed the gradient poorly.", "The remaining notes are on the crystal's structure and ground state.", "The magnetic order is undecided, since a rougher run with opposed spins, which are slight within the atomic spheres, ended near or below parallel spins and wasn't followed up. DFT often gives a metal weak moments that the real one lacks, so this one's may not be real."]}, "run_times": {"this_property": ["r²SCAN+rVV10 single point with electric field gradients, 2 runs (20 atoms, spin-polarised): 49 s (140 k-points) and 94 s (280 k-points) on 16 vCPUs (AMD EPYC).", "r²SCAN+rVV10 single point (20 atoms, 140 k-points, spin-polarised): 72 s on 16 vCPUs (AMD EPYC).", "Together these used 57 vCPU-minutes."]}}